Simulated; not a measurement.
{"formula": "KCd2IO6", "space_group": "R3", "property": "refractive index and optical absorption", "method": {"name": "r²SCAN by independent particles, moved to HSE06's gap, without excitons, local fields, phonons or spin–orbit coupling", "program": "dft", "known_error": "In our tests on 54 crystals with direct gaps over 1.2 eV, it missed the refractive index measured below the gap by 3% on average, while Abbe numbers were about a quarter too high, and absorption near the edge was often only half the measured."}, "notes": ["If p, d or f levels of I form a band edge, spin–orbit coupling mixes them, which can brighten a weak or forbidden transition, though not one that parity forbids.", "The onsets share the error of HSE06's gap. In our tests on 31 oxides and halides of Zn, Cd, Ga, In, Ge, Sn or Sb, HSE06's gap was nearly always narrower than the measured one, by 0.55 eV on average.", "The remaining notes are on the crystal's structure and ground state.", "The gap of an oxide of Zn, Cd, In or tetravalent Sn in r²SCAN is often half the real one."], "structure": {"cell": {"a": 5.718, "c": 15.212}, "sites": [["K", "3a", 0, 0, 0], ["Cd", "3a", 0, 0, 0.2117], ["Cd", "3a", 0, 0, 0.7271], ["I", "3a", 0, 0, 0.5198], ["O", "9b", 0.0555, 0.3866, 0.1188], ["O", "9b", 0.0903, 0.6962, 0.2637]], "relaxed_in": "r²SCAN", "starting_structure": "a calculated one from the Alexandria database"}, "values": {"refractive_index_at_long_wavelengths": 1.87, "electronic_permittivity": 3.51, "refractive_index_at_589_nm": 1.92, "refractive_index_at_589_nm_by_polarisation": {"across c": 1.92, "along c": 1.9}, "birefringence_at_long_wavelengths": 0.025, "birefringence_at_589_nm": 0.027, "abbe_number": 27, "onset_of_direct_absorption_at_1_per_μm_eV": 3.78, "onset_above_band_gap_eV": 0.85, "onset_of_direct_absorption_at_10_per_μm_eV": 4.37, "direct_absorption_at_589_nm_per_μm": 0, "efficiency_of_an_ideal_solar_cell_0.5_μm_thick_by_direct_absorption_percent": 0.8}, "ground_state": {"method": "r²SCAN", "program": "dft", "energy_above_hull_meV_per_atom": 0, "magnetic_order": "none"}, "notes_on_the_results": {"notes": ["Every transition is moved up by 1.08 eV, which makes the least direct gap 2.97 eV, as in HSE06. The band gap in HSE06 is 2.94 eV, and without phonons nothing is absorbed between the two.", "The transition across r²SCAN's least direct gap, at Γ, is forbidden or nearly so: its Kane energy 2|p|²/m is under 0.01 eV. The first transition at that point whose mean Kane energy is 1 eV or more lies 0.98 eV higher.", "Direct absorption that is under 1 per μm, but can still matter in a thick piece, begins at the least direct gap of 2.97 eV.", "The polarisations' onsets lie close together: their spread, from where one reaches 1 per μm to where all do, is 0.02 eV.", "Up to 10 eV, the mean ε₂, smoothed by 0.1 eV, has peaks of 1.9 at 6.0 eV, 1.8 at 7.5 eV, 3.3 at 8.4 eV and 3.7 at 9.6 eV.", "Sunlight (AM1.5G) offers 2.2 mA/cm² above the band gap of 2.94 eV, of which a film 500 nm thick on a mirror, with no reflection at its front, absorbs 0.3. With only the radiative loss of a perfect absorber with that gap, a film's efficiency would be 0.8%."]}, "run_times": {"this_property": ["HSE06 single point (10 atoms, 4×4×4 k-mesh): 13 s on 16 vCPUs (AMD EPYC).", "r²SCAN single point with independent-particle optics (10 atoms, 5×5×5 k-mesh, 83 bands, k·p interpolation between the k-points): 18 s on 4 vCPUs (AMD EPYC).", "r²SCAN single point with independent-particle optics (10 atoms, 5×5×5 k-mesh, 1 k-point for the optics, 15 empty bands): 7 s on 4 vCPUs (AMD EPYC).", "Together these used 5.1 vCPU-minutes."]}}